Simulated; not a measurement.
{"subject": "a clean grain boundary", "material": "Au (fcc)", "boundary": "Σ13 (431)[-111] symmetric tilt boundary", "method": "Plane-wave PAW DFT in our DFT code, at 0 K, without vibrations or spin–orbit coupling. The cell is a periodic bicrystal of 62 atoms, with two equivalent boundaries about 13 Å apart. r²SCAN relaxed its atoms (to 0.01 eV/Å, from a shaken start in place of the program's test for saddles) and its third vector, with the other two held at r²SCAN's bulk lattice. The boundary's energy is the bicrystal's excess over the perfect crystal, on the same k-points in the plane. The work of separation is the energy to part one boundary into two faces in the same repeat, so it has no plastic work and no larger reconstruction. The faces are as the cut leaves them, and may keep part of the boundary. r²SCAN relaxed the faces on a coarser mesh, and their energy is on the bicrystal's. The values in PBEsol and RPBE are single points on r²SCAN's structures, scaled evenly to each method's own bulk volume. The bicrystal's mesh has 72 k-points, a Gaussian smearing of 0.15 eV is extrapolated to none, and the smooth cutoff's middle is 450 eV in r²SCAN, 450 eV in PBEsol and 450 eV in RPBE. The search for lower electronic states was on for these energies.", "search": "Potentials only proposed the structures. 1,154 trials, many with annealing, varied the grains' slide and the boundary's number of atoms, in repeats of up to 2 coincidence cells. Most ran on the learned potential NEP89, and the learned potential PET-MAD ranked the best. The first two searches, which were independent, ended on the same energy. r²SCAN relaxed 6 candidates, and this is the lowest that ended soundly, or the simplest within 0.003 J/m² plus 0.7% of it. The cut is the weakest that the potential found among 47 flat and wavy ones.", "lab_check": "This sort missed its lab check, of clean boundaries in metals. The median of three of our higher-energy boundaries stood for a polycrystal. The energies were measured hot, and ours are at 0 K. Works of separation are unchecked.", "our_tests": "These are of samples from all our crystals. Of 62 boundaries searched again, about three times as long and from other seeds, 4 fell by 3 to 5% in energy and no other by over 1%. In 30, grains 1.7 times as thick changed the energy by 1.3% on average (at most 6.5%), and the excess volume by 0.03 Å (10% of its mean). Relaxing 13 again, with no symmetry and the program's own tolerances and test for saddles, left 12 within 0.5%, while one grain of the other transformed. On six, VASP's r²SCAN was within 3% of our DFT code's in the work of separation, and in the energy within 4%, or 0.003 J/m² for a twin of 0.02.", "doubts": ["Some of these results are doubtful; see the notes after them."], "geometry": {"relation": "The upper grain is the lower one turned by 180° about the boundary's normal.", "disorientation_deg": 27.8, "lower_grain's_directions": {"x": "[-111]", "y": "[2-57]"}, "r²SCAN_lattice_constants_A": [4.124, 4.124, 4.124], "in_series": ["symmetric tilt about [-111], at 27.8° (the tilt angle, which is 0° on (110))"]}, "boundary_energy_J_m2": {"r²SCAN": 0.41, "PBEsol": 0.535, "RPBE": 0.343}, "work_of_separation_J_m2": {"r²SCAN": 1.72, "PBEsol": 1.91, "RPBE": 0.98}, "agreement": "The methods agree on the sign of the boundary's energy, and span 47% of r²SCAN's value. The methods agree on the sign of the work of separation, and span 54% of r²SCAN's value.", "r²SCAN_plain_faces": {"about": "r²SCAN relaxed the perfect crystal's slab, 14 Å thick or more and in its smallest repeat, at the flat cut on this plane that the potential found weakest. Where the grains' planes differ, it's the mean of their two slabs. The work to those faces is the work of that cleaving less the boundary's energy.", "work_of_cleaving_the_perfect_crystal_J_m2": 2.12, "work_of_separation_to_those_faces_J_m2": 1.71}, "r²SCAN_form": {"about": "A bond joins atoms within 3.52 Å. An atom is disturbed if its nearest shells, of twelve or more atoms, lie, as a root mean square, over a tenth of the shortest bond from their places in either grain. A hole's radius is the distance from its middle to the nearest nucleus. Counts are for one boundary.", "excess_volume_A3_per_A2": 0.32, "repeat_in_coincidence_cells": 1, "repeat's_area_A2": 43.4, "the_boundary's_plane_is": "a mirror", "disturbed_atoms_per_nm2": 32.3, "net_bonds_missing_per_nm2": 18.4, "bonds_cut_in_separation_per_nm2": 39.2, "shortest_distances_A": {"bicrystal": {"Au–Au": 2.67}, "bulk": {"Au–Au": 2.92}}, "roomiest_hole's_radius_A": {"bicrystal": 2.2, "bulk": 2.06}}, "r²SCAN_sites": {"about": "The 12 most disturbed of the boundary's unlike sites, and then the bulk's.", "columns": ["element", "height_over_the_boundary_A", "in_each_repeat", "bonds", "shortest_bond_A", "mean_bond_A", "voronoi_volume_A3", "bader_charge_e"], "rows": [["Au", 0.0, 1, 9, 2.67, 2.83, 18.1, -0.04], ["Au", 0.0, 1, 9, 2.88, 2.95, 20.6, 0.02], ["Au", 0.0, 1, 11, 2.82, 2.88, 17.5, -0.01], ["Au", 0.0, 1, 13, 2.75, 3.07, 19.5, 0.01], ["Au", 1.35, 2, 11, 2.71, 2.89, 17.7, -0.01], ["Au", 2.62, 2, 11, 2.67, 2.92, 17.9, -0.01], ["Au", 1.49, 2, 12, 2.85, 2.95, 18.1, 0.0], ["Au", 1.81, 2, 11, 2.81, 2.94, 18.7, 0.0], ["Au", 2.77, 2, 11, 2.82, 2.91, 18.1, 0.0], ["Au", 3.48, 2, 11, 2.82, 2.93, 18.5, 0.0], ["Au", 3.14, 2, 12, 2.8, 2.94, 17.8, 0.0], ["Au", 4.07, 2, 12, 2.78, 2.91, 17.4, 0.0], ["Au", "bulk", null, 12, 2.92, 2.92, 17.5, 0.0]]}, "r²SCAN_other_forms": [{"repeat_in_coincidence_cells": 1, "boundary_energy_J_m2": 0.412, "excess_volume_A3_per_A2": 0.35}, {"repeat_in_coincidence_cells": 2, "boundary_energy_J_m2": 0.435, "excess_volume_A3_per_A2": 0.34}], "r²SCAN_structure": {"about": "The relaxed bicrystal, in Cartesian Å. One boundary lies at z = 12.86, and the other at about 0.", "cell": [[7.144, 0.0, 0.0], [2.381, 6.071, 0.0], [0.0, 0.0, 25.717]], "atoms": ["Au 3.41 5.30 0.00", "Au 5.91 0.93 0.00", "Au 3.55 2.55 0.00", "Au 7.93 4.12 0.00", "Au 5.96 5.93 1.35", "Au 1.21 1.69 1.49", "Au 5.85 3.16 1.81", "Au 3.58 4.82 2.62", "Au 6.01 0.41 2.77", "Au 3.55 2.07 3.14", "Au 8.28 3.72 3.48", "Au 5.99 5.34 4.07", "Au 1.19 0.98 4.40", "Au 5.93 2.57 4.74", "Au 3.57 4.17 5.31", "Au 8.36 5.82 5.60", "Au 3.56 1.40 6.01", "Au 1.19 3.04 6.43", "Au 5.96 4.67 6.85", "Au 1.16 0.25 7.26", "Au 5.96 1.90 7.54", "Au 3.59 3.51 8.11", "Au 8.33 5.09 8.45", "Au 3.53 0.73 8.79", "Au 1.25 2.35 9.38", "Au 5.98 4.00 9.71", "Au 3.52 5.66 10.09", "Au 5.94 1.25 10.24", "Au 3.67 2.91 11.05", "Au 8.32 4.38 11.37", "Au 3.57 0.14 11.51", "Au 6.12 0.77 12.86", "Au 3.62 5.14 12.86", "Au 5.98 3.52 12.86", "Au 1.60 1.95 12.86", "Au 3.57 0.14 14.21", "Au 8.32 4.38 14.34", "Au 3.67 2.91 14.67", "Au 5.94 1.25 15.48", "Au 3.52 5.66 15.63", "Au 5.98 4.00 16.00", "Au 1.25 2.35 16.34", "Au 3.53 0.73 16.93", "Au 8.33 5.09 17.26", "Au 3.59 3.51 17.60", "Au 5.96 1.90 18.17", "Au 1.16 0.25 18.46", "Au 5.96 4.67 18.86", "Au 1.19 3.04 19.29", "Au 3.56 1.40 19.71", "Au 8.36 5.82 20.12", "Au 3.57 4.17 20.40", "Au 5.93 2.57 20.97", "Au 1.19 0.98 21.31", "Au 5.99 5.34 21.64", "Au 8.28 3.72 22.23", "Au 3.55 2.07 22.57", "Au 6.01 0.41 22.94", "Au 3.58 4.82 23.10", "Au 5.85 3.16 23.90", "Au 1.21 1.69 24.23", "Au 5.96 5.93 24.36"]}, "notes_on_the_results": {"doubts": ["The grains are distorted even in their middles (an atom's neighbours lie up to 0.13 Å from their places), so the two boundaries interact. ", "Its other forms may differ from it only in their grains' thickness."]}, "run_times": ["search for the boundary's low forms, on the learned potential NEP89 (in LAMMPS) and the learned potential PET-MAD, 2 runs: 269 to 383 s each on 16 vCPUs (Intel Xeon).", "r²SCAN relaxation of the bulk, in our DFT code (1 atoms): 11 s on 16 vCPUs (AMD EPYC).", "r²SCAN relaxation of one form of the boundary, with single points of it and of the perfect crystal, in our DFT code, 6 runs (60 to 126 atoms): 319 to 1,078 s each on 16 vCPUs (AMD EPYC, Intel Xeon, Intel Xeon 6975P-C).", "r²SCAN single points of the bicrystal and the perfect crystal, in our DFT code, 2 runs (60 to 62 atoms): 767 to 1,043 s each on 16 vCPUs (AMD EPYC, Intel Xeon Platinum 8488C).", "search for the weakest cut, on the learned potential PET-MAD (62 atoms): 49 s on 16 vCPUs (AMD EPYC).", "r²SCAN relaxation and single point of the cleaved cell, in our DFT code, 2 runs (35 to 62 atoms): 154 to 2,036 s each on 16 vCPUs (AMD EPYC, Intel Xeon).", "PBEsol relaxation of the bulk, in our DFT code (1 atoms): 11 s on 16 vCPUs (AMD EPYC).", "PBEsol single points of the bicrystal and the perfect crystal, in our DFT code (62 atoms): 930 s on 16 vCPUs (Intel Xeon).", "PBEsol single point of the cleaved cell, in our DFT code (62 atoms): 586 s on 16 vCPUs (Intel Xeon Platinum 8488C).", "RPBE relaxation of the bulk, in our DFT code (1 atoms): 11 s on 16 vCPUs (AMD EPYC).", "RPBE single points of the bicrystal and the perfect crystal, in our DFT code (62 atoms): 314 s on 16 vCPUs (Intel Xeon 6975P-C).", "RPBE single point of the cleaved cell, in our DFT code (62 atoms): 748 s on 16 vCPUs (Intel Xeon).", "r²SCAN single points of the bicrystal and the perfect crystal, in our DFT code (126 atoms): 582 s on 32 vCPUs (AMD EPYC).", "search for the perfect crystal's weakest flat cut, on the learned potential PET-MAD (35 atoms): 25 s on 8 vCPUs (AMD EPYC)."]}